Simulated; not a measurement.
{"formula": "Zn2FeTa2O8", "space_group": "C2/c", "property": "refractive index and optical absorption", "method": {"name": "r²SCAN+U by independent particles, moved to HSE06's gap, without excitons, local fields, phonons or spin–orbit coupling", "program": "dft", "known_error": "We have no test on magnets, and in our tests on 54 other crystals with direct gaps over 1.2 eV, it missed the refractive index measured below the gap by 3% on average."}, "notes": ["In a magnet one shift for all transitions is crude, and those within an ion's own shell, which colour many such crystals, are missing.", "The onsets share the error of HSE06's gap. In our tests on 44 magnetic insulators of 3d metals, HSE06 missed the measured gap, mostly an edge of absorption, by 0.7 eV on average, and was usually too wide.", "Coordinates of k are in the reciprocal axes of the conventional cell.", "The remaining notes are on the crystal's structure and ground state.", "In our tests on oxides, the gap in r²SCAN with a U missed measured ones by 0.5 eV on average, and was about as often too wide as too narrow.", "r²SCAN+U can choose the wrong magnetic order, or give one to a crystal that really has none."], "structure": {"cell": {"a": 19.196, "b": 5.923, "c": 5.203, "beta": 89.15}, "sites": [["Zn", "8f", 0.2204, 0.1527, 0.263], ["Fe", "4e", 0, 0.1481, 0.25], ["Ta", "8f", 0.1162, 0.3406, 0.7666], ["O", "8f", 0.0596, 0.1276, 0.9194], ["O", "8f", 0.0715, 0.3886, 0.4345], ["O", "8f", 0.1808, 0.3979, 0.0629], ["O", "8f", 0.1932, 0.1456, 0.6347]], "relaxed_in": "r²SCAN+U (U = 2.5 eV on Fe)", "starting_structure": "a calculated one from the Materials Project"}, "values": {"refractive_index_at_long_wavelengths": 2.11, "electronic_permittivity": 4.45, "refractive_index_at_589_nm": 2.17, "refractive_index_at_589_nm_by_polarisation": {"at 27° from a": 2.15, "along b": 2.16, "at 28° from c": 2.19}, "birefringence_at_long_wavelengths": 0.038, "birefringence_at_589_nm": 0.036, "abbe_number": 26, "onset_of_direct_absorption_at_1_per_μm_eV": 3.29, "onset_above_band_gap_eV": 0.15, "onset_of_direct_absorption_at_10_per_μm_eV": 4.66, "direct_absorption_at_589_nm_per_μm": 0, "efficiency_of_an_ideal_solar_cell_0.5_μm_thick_by_direct_absorption_percent": 1.8}, "ground_state": {"method": "r²SCAN+U", "program": "dft", "energy_above_hull_meV_per_atom": 13, "magnetic_order": "antiferromagnetic"}, "notes_on_the_results": {"notes": ["Every transition is moved up by 0.56 eV, which makes the least direct gap 3.19 eV, as in HSE06. The band gap in HSE06 is 3.14 eV, and without phonons nothing is absorbed between the two.", "The transition across r²SCAN+U's least direct gap, at a point near k = (0, 0.2, 0.5), is forbidden or nearly so: its Kane energy 2|p|²/m is under 0.01 eV. The first transition at that point whose mean Kane energy is 1 eV or more lies 3.03 eV higher.", "Some polarisation reaches 1 per μm at 3.24 eV, and each has done so by 4.20 eV. But they don't all reach it at once until 4.60 eV.", "Up to 10 eV, the mean ε₂, smoothed by 0.1 eV, has a peak of 5.7 at 6.3 eV.", "Sunlight (AM1.5G) offers 1.2 mA/cm² above the band gap of 3.14 eV, of which a film 500 nm thick on a mirror, with no reflection at its front, absorbs 0.7. With only the radiative loss of a perfect absorber with that gap, a film's efficiency would be 1.8%."]}, "run_times": {"this_property": ["HSE06 single point with band energies (26 atoms, 24 k-points, bands at 3 k-points, spin-polarised): 1.9 min on 16 vCPUs (AMD EPYC).", "r²SCAN+U single point with independent-particle optics (26 atoms, 128 k-points, 32-point k-mesh for the optics, 213 bands, k·p interpolation between the k-points, spin-polarised): 96 s on 16 vCPUs (AMD EPYC).", "r²SCAN+U single point with independent-particle optics (26 atoms, 128 k-points, 1 k-point for the optics, 69 empty bands, spin-polarised): 2.1 min on 16 vCPUs (AMD EPYC).", "Together these used 90 vCPU-minutes."]}}